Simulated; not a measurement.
{"formula": "YCoRuP2", "space_group": "I-4m2", "property": "orbital make-up of the electronic states", "method": {"name": "r²SCAN, with Löwdin's projections of the states", "program": "our DFT code", "known_error": "In our tests on 61 crystals, our DFT code and VASP agreed within 0.05 eV on a centre and 1 point on a share nine times in ten, but another choice of orbitals often changes a share by 10 to 60% of itself, and typically moves a centre by 0.1 eV, or by 0.3 for an early metal's d and 0.7 for a metal's p."}, "notes": ["Our DFT code projects the states on free atoms' orbitals, made orthogonal by Löwdin's method, and our own script averages over energy, so counts and shares are approximate.", "A shell's centre is the mean energy of the middle 80% of its filled states, over all its element's atoms, and its marks are the means around their 10% and 90% points. Its count includes its share of the bonds, so a formally empty shell has one too.", "Energies are from the Fermi level, and states are counted down to −12 eV, or −17 for Y 4d and P 3p. A shell may have gaps between its marks, so its centre is a mean and needn't be a level. Weight in a distant band can pull a mark far out, and the centre too.", "Densities of states are of both spins, and are converged to about 5%, except beside narrow peaks and in dips. Those at the Fermi level are averaged over about 0.1 eV, so beside a steep edge they take in its tail.", "The rest of the states lies in shells that aren't named, such as most elements' outer s, or in no orbital, as between the atoms. Most metals' empty p shells aren't projected on, so their neighbours' counts and shares take in part of that weight.", "The d shell of Y is wide enough to take in part of the neighbours' states, so its weight in the filled states and at the Fermi level can be too high.", "The remaining notes are on the crystal's structure and ground state.", "r²SCAN puts the magnetic metals Cr, Fe and Co too low in energy beside many of their compounds, so one that has been made can seem unstable, most of all where that element is among its competing phases."], "structure": {"cell": {"a": 3.87, "c": 9.698}, "sites": [["Y", "2a", 0, 0, 0], ["Co", "2c", 0, 0.5, 0.25], ["Ru", "2d", 0, 0.5, 0.75], ["P", "4e", 0, 0, 0.3776]], "relaxed_in": "r²SCAN", "starting_structure": "a calculated one from the Alexandria database"}, "values": {"filled_shells": {"Y 4d": {"electrons_per_atom": 2.3, "centre_eV": -3.57, "lower_mark_eV": null, "upper_mark_eV": -0.6}, "Co 3d": {"electrons_per_atom": 8.0, "centre_eV": -2.25, "lower_mark_eV": -4.5, "upper_mark_eV": -1.0}, "Ru 4d": {"electrons_per_atom": 7.5, "centre_eV": -3.54, "lower_mark_eV": -6.5, "upper_mark_eV": -1.2}, "P 3p": {"electrons_per_atom": 3.5, "centre_eV": -5.55, "lower_mark_eV": -7.8, "upper_mark_eV": -2.7}}, "states_at_the_fermi_level_per_eV_per_atom": 0.41, "mean_states_per_eV_per_atom_in_ranges_from_the_fermi_level": {"−1.5 to 0 eV": 0.61, "−0.3 to 0 eV": 0.39, "0 to 0.3 eV": 0.48, "0 to 1.5 eV": 0.53}, "shares_at_the_fermi_level_percent": {"Co 3d": 29, "Ru 4d": 25, "Y 4d": 22, "P 3p": 15, "the rest": 8}, "states_at_the_fermi_level_per_eV_per_atom_of_its_element": {"Y 4d": 0.46, "Co 3d": 0.6, "Ru 4d": 0.53, "P 3p": 0.15}}, "ground_state": {"method": "r²SCAN", "program": "our DFT code", "energy_above_hull_meV_per_atom": 62, "magnetic_order": "none"}, "notes_on_the_results": {"notes": ["Part of Y 4d lies far down, among the s bands, which pull its lower mark down to −10.3 eV, so that isn't given as a value.", "Within 1.5 eV of the Fermi level the density of states, per eV and atom and averaged over about 0.1 eV, is highest (1.38) at −1.45 eV. It stays above half of that from −2.23 to −1.12 eV, which reaches beyond those 1.5 eV. Within 1.5 eV of the Fermi level it is lowest (0.34) at −0.30 eV."]}, "run_times": {"this_property": ["Our DFT code, r²SCAN single point with density of states (5 atoms, 10×10×10 k-mesh, 18×18×18 k-mesh for the density of states): 51 s on 4 vCPUs (AMD EPYC)."]}}